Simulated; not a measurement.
{"formula": "Ba2InGaO5", "space_group": "Imma", "property": "refractive index and optical absorption", "method": {"name": "r²SCAN by independent particles, moved to HSE06's gap, without excitons, local fields, phonons or spin–orbit coupling", "program": "dft", "known_error": "In our tests on 54 crystals with direct gaps over 1.2 eV, it missed the refractive index measured below the gap by 3% on average, while Abbe numbers were about a quarter too high, and absorption near the edge was often only half the measured."}, "notes": ["The onsets share the error of HSE06's gap. In our tests on 31 oxides and halides of Zn, Cd, Ga, In, Ge, Sn or Sb, HSE06's gap was nearly always narrower than the measured one, by 0.55 eV on average.", "The remaining notes are on the crystal's structure and ground state.", "The gap of an oxide of Zn, Cd, In or tetravalent Sn in r²SCAN is often half the real one."], "structure": {"cell": {"a": 5.939, "b": 15.535, "c": 6.136}, "sites": [["Ba", "8h", 0, 0.1191, 0.5057], ["In", "4a", 0, 0, 0], ["Ga", "4e", 0, 0.25, 0.0651], ["O", "4c", 0.25, 0.25, 0.25], ["O", "8g", 0.25, 0.0113, 0.25], ["O", "8h", 0, 0.1459, 0.9296]], "relaxed_in": "r²SCAN", "starting_structure": "a calculated one from the Materials Project"}, "values": {"refractive_index_at_long_wavelengths": 1.94, "electronic_permittivity": 3.76, "refractive_index_at_589_nm": 1.98, "refractive_index_at_589_nm_by_polarisation": {"along a": 1.97, "along b": 1.99, "along c": 1.99}, "birefringence_at_long_wavelengths": 0.024, "birefringence_at_589_nm": 0.024, "abbe_number": 29, "onset_of_direct_absorption_at_1_per_μm_eV": 3.75, "onset_above_band_gap_eV": 0.84, "onset_of_direct_absorption_at_10_per_μm_eV": 4.84, "direct_absorption_at_589_nm_per_μm": 0, "efficiency_of_an_ideal_solar_cell_0.5_μm_thick_by_direct_absorption_percent": 0.3}, "ground_state": {"method": "r²SCAN", "program": "dft", "energy_above_hull_meV_per_atom": 0, "magnetic_order": "none"}, "notes_on_the_results": {"notes": ["Every transition is moved up by 0.81 eV, which makes the least direct gap 2.91 eV, as in HSE06. That is also its band gap.", "The transition across r²SCAN's least direct gap, at Γ, is forbidden or nearly so: its Kane energy 2|p|²/m is under 0.01 eV. The first transition at that point whose mean Kane energy is 1 eV or more lies 0.76 eV higher.", "Direct absorption that is under 1 per μm, but can still matter in a thick piece, begins at the least direct gap of 2.91 eV.", "Some polarisation reaches 1 per μm at 3.68 eV, and at 3.88 eV all of them do, a spread of 0.19 eV. By axis, it is first reached at 3.68 eV along a, 3.88 eV along b and 3.80 eV along c.", "Up to 10 eV, the mean ε₂, smoothed, has a peak of 4.1 at 7.6 eV.", "Sunlight (AM1.5G) offers 2.4 mA/cm² above the band gap of 2.91 eV, of which a film 500 nm thick on a mirror, with no reflection at its front, absorbs 0.1. With only the radiative loss of a perfect absorber with that gap, a film's efficiency would be 0.3%.", "The remaining notes are on the crystal's structure and ground state.", "The crystal's relaxation began in space group Ima2 with 18 atoms in the primitive cell, and ended within 0.03 Å of the higher symmetry of space group Imma."]}, "run_times": {"this_property": ["HSE06 single point (18 atoms, 32 k-points): 40 s on 16 vCPUs (AMD EPYC).", "r²SCAN single point with independent-particle optics, 2 runs (18 atoms, 64 k-points): 35 s (1 k-point for the optics, 47 empty bands) and 18 min (79 empty bands) on 4 vCPUs (AMD EPYC).", "Together these used 86 vCPU-minutes."]}}